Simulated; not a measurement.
{"formula": "Hf4MoIn3", "space_group": "P4/mmm", "property": "electric field gradients and quadrupole couplings", "method": {"name": "r²SCAN", "program": "dft", "known_error": "In our tests on 74 crystals, 83 quadrupole couplings of various elements lay typically 10% from the measured ones, and within 25% four times in five, though small ones can be far off."}, "notes": ["The gradients are for atoms at rest. Vzz is the tensor's principal value of largest size. A coupling is the size of eQVzz/h, for the isotope's tabulated quadrupole moment Q (Stone, IAEA, INDC(NDS)-0833, 2021). A site's number counts its element's sites in the structure's order.", "Spin–orbit coupling is left out, which can move the gradients at and beside Hf and In. In our tests it moved some heavy elements' by next to nothing, and Bi's in Bi₂Se₃ by over half."], "caution": "Some of these results are doubtful; see the notes after them.", "values": {"sites": {"Hf1": {"Vzz_1e21_V_per_m2": 12.2, "asymmetry": 0.0, "isotope": "177Hf", "quadrupole_coupling_size_MHz": 997, "highest_NQR_line_MHz": 214}, "Hf2": {"Vzz_1e21_V_per_m2": 11.0, "asymmetry": 0.0, "isotope": "177Hf", "quadrupole_coupling_size_MHz": 899, "highest_NQR_line_MHz": 193}, "Mo": {"Vzz_1e21_V_per_m2": 14.7, "asymmetry": 0.0, "isotope": "95Mo", "quadrupole_coupling_size_MHz": 7.79, "highest_NQR_line_MHz": 2.34}, "In1": {"Vzz_1e21_V_per_m2": -10.6, "asymmetry": 0.0, "Vzz_axis": "along c", "isotope": "115In", "quadrupole_coupling_size_MHz": 198, "highest_NQR_line_MHz": 33.0}, "In2": {"Vzz_1e21_V_per_m2": -6.61, "asymmetry": 0.0, "Vzz_axis": "along c", "isotope": "115In", "quadrupole_coupling_size_MHz": 123, "highest_NQR_line_MHz": 20.6}}}, "structure": {"cell": {"a": 3.341, "c": 14.958}, "sites": [["Hf", "2g", 0, 0, 0.1013], ["Hf", "2g", 0, 0, 0.3643], ["Mo", "1c", 0.5, 0.5, 0], ["In", "1d", 0.5, 0.5, 0.5], ["In", "2h", 0.5, 0.5, 0.2341]], "relaxed_in": "r²SCAN", "starting_structure": "a calculated one from the Alexandria database"}, "ground_state": {"method": "r²SCAN", "program": "dft", "energy_above_hull_meV_per_atom": 58, "magnetic_order": "none"}, "notes_on_the_results": {"notes": ["By Löwdin's projections, In1's p orbital along the axis of Vzz holds 0.89 electrons, and the two across it 0.74 each on average; In2's p orbital along the axis of Vzz holds 0.88 electrons, and the two across it 0.77 each on average. These counts move charge from anions to cations, so they compare only between sites with like neighbours, and to about 0.03 electron. In our tests an imbalance of under 0.2 electron followed the gradient poorly.", "At Hf1, Hf2 and Mo, a coarser mesh of k-points may change the gradient by up to a quarter, or by 0.04 × 10²¹ V/m² where it is small."]}, "run_times": {"this_property": ["r²SCAN single point with electric field gradients (8 atoms, 2,312 k-points): 39 s on 16 vCPUs (Intel Xeon).", "r²SCAN single point with electric field gradients (8 atoms, 1,176 k-points): 75 s on 4 vCPUs (Intel Xeon).", "r²SCAN single point (8 atoms, 512 k-points): 53 s on 4 vCPUs (Intel Xeon).", "Together these used 19 vCPU-minutes."]}}